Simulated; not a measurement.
{"formula": "Li4CrRhO6", "space_group": "P1", "property": "relaxed structure and formation energy", "method": {"name": "r²SCAN+U (U = 1 eV on Cr)", "program": "dft", "known_error": "On oxides and halides with a U in our tests, it missed measured formation enthalpies by 0.03 eV per atom and volumes by 1% on average. Its competing phases and elements may have used any of our builds. Put on one zero, their energies agreed within 0.13 meV per atom in nine of ten, but about one magnetic run in fifty ended in another state."}, "notes": ["A learned potential took the relaxation's first steps, and DFT finished it. No distortion of lower symmetry was looked for, except any that an order of spins or orbitals brings, so the crystal may be unstable against one.", "The hull is built from a list of measured and predicted phases of these elements, in the same method. Most of those were relaxed by a learned potential and then loosely by DFT, which in a few left the potential's cell as it was.", "The energies of the metals with a U, and of O₂, F₂ and Cl₂, each have a shift that is fitted to measured formation enthalpies.", "A label such as Li1 counts that element's sites, in the structure's order.", "The formation energy is relative to bcc Li, Cr's fitted energy, fcc Rh and O₂'s fitted energy.", "Our list of phases has no other structure of this formula, so none was compared.", "Its gap is called direct or indirect in the zone of the magnetic cell, which is twice as large as the crystal's primitive cell and folds its bands.", "The calculation leaves out spin–orbit coupling, which is strong on Rh, and can change or remove the moments, and with them the order and any gap.", "r²SCAN+U can choose the wrong magnetic order, or give one to a crystal that really has none.", "With a U, an order of the d orbitals can distort a crystal far more than it really does."], "caution": "Some of these results are doubtful; see the notes after them.", "values": {"formation_energy_eV_per_atom": -1.937, "energy_above_hull_meV_per_atom": 22, "band_gap_eV": 0.3, "gap_is_direct": false, "least_direct_gap_eV": 0.37, "density_g_per_cm3": 4.44, "volume_Å3_per_atom": 8.68, "magnetic_order": "antiferromagnetic", "kind_of_order_is_decided_in_this_method": true, "net_moment_μB_per_formula_unit": 0.0, "dimensions_of_bonding": 3, "is_polar": true, "nearest_neighbours_Å": {"Cr–O": 1.86, "Rh–O": 1.95, "Li–O": 2.02}, "neighbours": {"Li1 and Li2": "6 O at 2.02 to 2.18 Å [LiO₆ octahedron, angles 82 to 96°]", "Li3 and Li4": "6 O at 2.05 to 2.25 Å [LiO₆ octahedron, angles 81 to 97°]", "Cr": "6 O at 1.86 to 1.98 Å [CrO₆ octahedron, angles 84 to 95°]", "Rh": "6 O at 1.95 to 2.03 Å [RhO₆ octahedron, angles 82 to 94°]", "O1, O2, O3, O4, O5 and O6": "1 Rh at 1.95 to 2.03 Å, 1 Cr at 1.86 to 1.98 Å and 4 Li at 2.02 to 2.25 Å"}, "shortest_distances_of_other_pairs_Å": {"Li–Li": 2.82, "Li–Cr": 2.84, "Li–Rh": 2.85, "Cr–Rh": 2.88}, "lowest_mixture_of_other_formulas": [{"formula": "Li3CrO4", "space_group": "Pmn2_1", "share_of_atoms": 0.444, "formation_energy_eV_per_atom": -2.174, "structure_is_from": "the Materials Project"}, {"formula": "Li5Rh3O8", "space_group": "P-1", "share_of_atoms": 0.444, "formation_energy_eV_per_atom": -1.632, "structure_is_by_analogy": true}, {"formula": "LiCrO2", "space_group": "R-3m", "share_of_atoms": 0.111, "formation_energy_eV_per_atom": -2.41, "structure_is_from": "the Materials Project"}], "energy_above_that_mixture_meV_per_atom": 22}, "structure": {"cell": {"a": 5.006, "b": 5.019, "c": 5.036, "alpha": 70.51, "beta": 80.36, "gamma": 60.82}, "sites": [["Li", "1a", 0, 0, 0], ["Li", "1a", 0.0018, 0.4961, 0.5027], ["Li", "1a", 0.329, 0.3222, 0.0045], ["Li", "1a", 0.6789, 0.6643, 0.0011], ["Cr", "1a", 0.3313, 0.823, 0.503], ["Rh", "1a", 0.6724, 0.167, 0.5026], ["O", "1a", 0.0084, 0.2185, 0.2673], ["O", "1a", 0.0171, 0.7661, 0.7358], ["O", "1a", 0.3498, 0.0638, 0.7286], ["O", "1a", 0.3503, 0.5889, 0.2758], ["O", "1a", 0.6463, 0.4223, 0.7356], ["O", "1a", 0.6465, 0.919, 0.2763]], "relaxed_in": "r²SCAN+U (U = 1 eV on Cr)", "before_relaxation": {"source": "a calculated one from the Open Quantum Materials Database", "space_group": "C2", "cell": {"a": 5.027, "b": 8.689, "c": 5.044, "beta": 109.63}, "sites": [["Li", "2a", 0, 0, 0], ["Li", "2a", 0, 0.3191, 0], ["Li", "2a", 0, 0.6584, 0], ["Li", "2b", 0, 0.1593, 0.5], ["Cr", "2b", 0, 0.8258, 0.5], ["Rh", "2b", 0, 0.4925, 0.5], ["O", "4c", 0.2328, 0.6602, 0.7392], ["O", "4c", 0.2449, 0.8328, 0.2632], ["O", "4c", 0.2477, 0.4849, 0.2637]]}}, "notes_on_the_results": {"notes": ["The crystal's relaxation began in space group C2 with 12 atoms in the primitive cell, and didn't keep that symmetry.", "Through their 6 O, Li1, Li3 and Li4 each share edges with 8 Li, 2 Cr and 2 Rh, and corners with 2 Li (Li–O–Li 171 to 173°), 2 Cr and 2 Rh. Through its 6 O, Li2 shares edges with 6 Li, 3 Cr and 3 Rh, and corners with 6 Li (Li–O–Li 171 to 173°). Through its 6 O, Cr shares edges with 9 Li and 3 Rh, and corners with 6 Li. Through its 6 O, Rh shares edges with 9 Li and 3 Cr, and corners with 6 Li.", "Against the structure on which the magnetic orders were first compared, the lowest one's relaxation strains the crystal by up to 1.1% and shifts atoms by up to 0.05 Å.", "Occupations of the d shells' natural orbitals, out of 1 for each spin, with U = 1 eV on Cr: Cr, majority 0.98, 0.97, 0.44, 0.42, 0.36 and minority 0.33, 0.30, 0.18, 0.14 × 2.", "The electrons with a U may settle in several states, and this is the lowest that a search found in this cell. The orbitals with a U have less symmetry than the starting structure, and the atoms were free to follow.", "The crystal has moments on Rh, which has no U, and in our tests on such compounds the gap in r²SCAN+U was typically a third of HSE06's."]}, "run_times": {"relaxation_and_ground_state": ["The learned potential PET-OMat, first guess at the structure, which DFT may not use (12 atoms): 8 s on 4 vCPUs (Intel Xeon).", "r²SCAN+U single point, 13 runs (12 atoms): from 15 s (192 k-points, light settings) to 63 s (192 k-points, spin-polarised, light settings) on 4 vCPUs (Intel Xeon), summing to 7.9 min.", "r²SCAN+U single point, 54 runs (spin-polarised): from 5 s (24 atoms, 32 k-points, light settings) to 78 s (24 atoms, 105 k-points, light settings) on 16 vCPUs, summing to 20 min.", "r²SCAN+U search for the lowest filling of the orbitals, 3 runs (spin-polarised, light settings): from 28 s to 48 s (both of those: 12 atoms, 3×3×3 k-mesh) on 4 vCPUs (Intel Xeon), summing to 1.9 min.", "r²SCAN+U relaxation, 8 runs (spin-polarised): from 23 s (24 atoms, 108 k-points, 7 steps) to 2.3 min (24 atoms, 108 k-points, 11 steps) on 16 vCPUs, summing to 6.6 min.", "r²SCAN+U single point, 2 runs (spin-polarised, light settings): 39 s (24 atoms, 96 k-points) and 2.8 min (48 atoms, 48 k-points) on 16 vCPUs (Intel Xeon).", "r²SCAN+U single point, 2 runs (12 atoms, spin-polarised, light settings): 57 s (180 k-points) and 1.8 min (192 k-points) on 4 vCPUs (Intel Xeon).", "r²SCAN+U single point with band energies, 2 runs (24 atoms, 240 k-points, spin-polarised): 32 s (bands at 44 k-points) and 2.5 min (bands at 364 k-points) on 16 vCPUs.", "Together these used 9.8 vCPU-hours."]}}